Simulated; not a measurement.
{"formula": "HfTiO4", "space_group": "P-1", "property": "shifts of the vibrations at Γ with pressure", "method": {"name": "harmonic modes at Γ, from force constants by perturbation theory in r²SCAN, in cells with 2% less and more volume, with the shape and atoms relaxed", "program": "The DFT code, with our own scripts for the modes and their slopes", "known_error": "In our tests on 14 insulators without moments, half of 62 measured slopes, all under 10 cm⁻¹ per GPa, were met within 0.4, and nine in ten within 1.1."}, "notes": ["A Grüneisen parameter is −d ln ν/d ln V, and a slope is that times the frequency over the bulk modulus, both at zero pressure and 0 K.", "In our tests, two codes' Grüneisen parameters differed by up to 0.15 for lines above 170 cm⁻¹, and mostly by up to 0.4 for those from 90 to 150, and none under 90 was compared. For a line near 90 cm⁻¹ that pressure softens fast, they were −5.9 and −4.4.", "Polar modes are taken at their transverse frequencies.", "The cell's angles change too, so the axes' changes needn't add up to the volume's.", "The values leave out spin–orbit coupling.", "The remaining notes are on the crystal's structure and ground state.", "In a wide-gap oxide of Ti, V, Nb, Ta, Mo or W, the gap in r²SCAN is typically 0 to 15% below the measured edge of absorption, by our tests."], "caution": "Some of these results are doubtful; see the notes after them.", "structure": {"cell": {"a": 4.88, "b": 5.021, "c": 5.354, "alpha": 94.65, "beta": 92.22, "gamma": 94.22}, "sites": [["Hf", "2i", 0.0248, 0.2801, 0.2184], ["Ti", "2i", 0.473, 0.2427, 0.6911], ["O", "2i", 0.218, 0.0831, 0.8826], ["O", "2i", 0.2474, 0.5915, 0.0779], ["O", "2i", 0.2557, 0.524, 0.5628], ["O", "2i", 0.291, 0.0434, 0.3849]], "relaxed_in": "r²SCAN", "starting_structure": "an ordered model of a disordered alloy, made by putting other elements into a structure from the Materials Project or the Crystallography Open Database and relaxing it with the learned potential PET-OMat"}, "values": {"highest_mode_slope_cm-1_per_GPa": 3.5, "highest_mode_gruneisen_parameter": 0.7, "least_gruneisen_parameter_of_modes_from_50_cm-1": null, "modes": [{"frequency_cm-1": 109, "symmetry": "Ag", "allowed_in": "Raman", "gruneisen_parameter": -3.5, "slope_cm-1_per_GPa": -2.4, "kinetic_energy_and_motion": "Hf 69%, O 27%"}, {"frequency_cm-1": 121, "symmetry": "Ag", "allowed_in": "Raman", "gruneisen_parameter": 2.1, "slope_cm-1_per_GPa": 1.6, "kinetic_energy_and_motion": "Hf 71%, O 15%"}, {"frequency_cm-1": 136, "symmetry": "Ag", "allowed_in": "Raman", "gruneisen_parameter": 1.5, "slope_cm-1_per_GPa": 1.3, "kinetic_energy_and_motion": "Hf 90%"}, {"frequency_cm-1": 144, "symmetry": "Au", "allowed_in": "infrared", "gruneisen_parameter": -5.6, "slope_cm-1_per_GPa": -5.0, "kinetic_energy_and_motion": "O 79%, Hf 16%"}, {"frequency_cm-1": 164, "symmetry": "Au", "allowed_in": "infrared", "gruneisen_parameter": 3.0, "slope_cm-1_per_GPa": 3.0, "kinetic_energy_and_motion": "Ti 36%, O 34%, Hf 30%"}, {"frequency_cm-1": 186, "symmetry": "Ag", "allowed_in": "Raman", "gruneisen_parameter": null, "slope_cm-1_per_GPa": null, "kinetic_energy_and_motion": "O 52%, Hf 34%"}, {"frequency_cm-1": 207, "symmetry": "Au", "allowed_in": "infrared", "gruneisen_parameter": -0.79, "slope_cm-1_per_GPa": -1.0, "kinetic_energy_and_motion": "O 83%"}, {"frequency_cm-1": 240, "symmetry": "Au", "allowed_in": "infrared", "gruneisen_parameter": 0.23, "slope_cm-1_per_GPa": 0.3, "kinetic_energy_and_motion": "Ti 57%, O 23%, Hf 20%"}, {"frequency_cm-1": 245, "symmetry": "Ag", "allowed_in": "Raman", "gruneisen_parameter": null, "slope_cm-1_per_GPa": null, "kinetic_energy_and_motion": "Ti 74%, O 20%"}, {"frequency_cm-1": 269, "symmetry": "Ag", "allowed_in": "Raman", "gruneisen_parameter": -0.03, "slope_cm-1_per_GPa": -0.1, "kinetic_energy_and_motion": "O 86%"}, {"frequency_cm-1": 285, "symmetry": "Au", "allowed_in": "infrared", "gruneisen_parameter": 1.81, "slope_cm-1_per_GPa": 3.2, "kinetic_energy_and_motion": "O 81%"}, {"frequency_cm-1": 297, "symmetry": "Ag", "allowed_in": "Raman", "gruneisen_parameter": 2.62, "slope_cm-1_per_GPa": 4.8, "kinetic_energy_and_motion": "O 49%, Ti 43%"}, {"frequency_cm-1": 331, "symmetry": "Au", "allowed_in": "infrared", "gruneisen_parameter": -0.03, "slope_cm-1_per_GPa": -0.1, "kinetic_energy_and_motion": "O 78%, Ti 17%"}, {"frequency_cm-1": 334, "symmetry": "Au", "allowed_in": "infrared", "gruneisen_parameter": 1.1, "slope_cm-1_per_GPa": 2.3, "kinetic_energy_and_motion": "O 75%, Ti 23%"}, {"frequency_cm-1": 346, "symmetry": "Ag", "allowed_in": "Raman", "gruneisen_parameter": 0.47, "slope_cm-1_per_GPa": 1.0, "kinetic_energy_and_motion": "O 81%, Ti 17%"}, {"frequency_cm-1": 365, "symmetry": "Ag", "allowed_in": "Raman", "gruneisen_parameter": 1.42, "slope_cm-1_per_GPa": 3.2, "kinetic_energy_and_motion": "O 68%, Ti 29%"}, {"frequency_cm-1": 366, "symmetry": "Au", "allowed_in": "infrared", "gruneisen_parameter": 0.8, "slope_cm-1_per_GPa": 1.8, "kinetic_energy_and_motion": "O 79%"}, {"frequency_cm-1": 376, "symmetry": "Ag", "allowed_in": "Raman", "gruneisen_parameter": 0.38, "slope_cm-1_per_GPa": 0.9, "kinetic_energy_and_motion": "O 90%"}, {"frequency_cm-1": 419, "symmetry": "Au", "allowed_in": "infrared", "gruneisen_parameter": 0.86, "slope_cm-1_per_GPa": 2.2, "kinetic_energy_and_motion": "O 76%, Ti 18%"}, {"frequency_cm-1": 437, "symmetry": "Ag", "allowed_in": "Raman", "gruneisen_parameter": 0.93, "slope_cm-1_per_GPa": 2.5, "kinetic_energy_and_motion": "O 53%, Ti 38%"}, {"frequency_cm-1": 468, "symmetry": "Ag", "allowed_in": "Raman", "gruneisen_parameter": 1.39, "slope_cm-1_per_GPa": 4.0, "kinetic_energy_and_motion": "O 88%"}, {"frequency_cm-1": 481, "symmetry": "Au", "allowed_in": "infrared", "gruneisen_parameter": 1.39, "slope_cm-1_per_GPa": 4.1, "kinetic_energy_and_motion": "O 66%, Ti 33%; stretches Ti–O"}, {"frequency_cm-1": 506, "symmetry": "Au", "allowed_in": "infrared", "gruneisen_parameter": 0.24, "slope_cm-1_per_GPa": 0.8, "kinetic_energy_and_motion": "O 93%"}, {"frequency_cm-1": 526, "symmetry": "Ag", "allowed_in": "Raman", "gruneisen_parameter": 0.31, "slope_cm-1_per_GPa": 1.0, "kinetic_energy_and_motion": "O 97%; stretches Ti–O"}, {"frequency_cm-1": 543, "symmetry": "Au", "allowed_in": "infrared", "gruneisen_parameter": 1.6, "slope_cm-1_per_GPa": 5.4, "kinetic_energy_and_motion": "O 86%; stretches Ti–O"}, {"frequency_cm-1": 556, "symmetry": "Ag", "allowed_in": "Raman", "gruneisen_parameter": 0.65, "slope_cm-1_per_GPa": 2.2, "kinetic_energy_and_motion": "O 95%"}, {"frequency_cm-1": 588, "symmetry": "Au", "allowed_in": "infrared", "gruneisen_parameter": 0.94, "slope_cm-1_per_GPa": 3.4, "kinetic_energy_and_motion": "O 81%, Ti 18%; stretches Ti–O"}, {"frequency_cm-1": 617, "symmetry": "Ag", "allowed_in": "Raman", "gruneisen_parameter": 1.41, "slope_cm-1_per_GPa": 5.4, "kinetic_energy_and_motion": "O 92%; stretches Ti–O"}, {"frequency_cm-1": 643, "symmetry": "Ag", "allowed_in": "Raman", "gruneisen_parameter": 1.21, "slope_cm-1_per_GPa": 4.8, "kinetic_energy_and_motion": "O 91%; stretches Ti–O"}, {"frequency_cm-1": 652, "symmetry": "Au", "allowed_in": "infrared", "gruneisen_parameter": 1.07, "slope_cm-1_per_GPa": 4.3, "kinetic_energy_and_motion": "O 99%"}, {"frequency_cm-1": 676, "symmetry": "Ag", "allowed_in": "Raman", "gruneisen_parameter": 0.98, "slope_cm-1_per_GPa": 4.1, "kinetic_energy_and_motion": "O 96%; stretches Ti–O"}, {"frequency_cm-1": 733, "symmetry": "Au", "allowed_in": "infrared", "gruneisen_parameter": 0.55, "slope_cm-1_per_GPa": 2.5, "kinetic_energy_and_motion": "O 99%; stretches Ti–O"}, {"frequency_cm-1": 799, "symmetry": "Ag", "allowed_in": "Raman", "gruneisen_parameter": 0.7, "slope_cm-1_per_GPa": 3.5, "kinetic_energy_and_motion": "O 97%; stretches Ti–O"}], "bulk_modulus_GPa": 161, "percent_change_of_axes_for_1_percent_of_volume": {"a": 0.27, "b": 0.31, "c": 0.47}}, "measured": ["Measured on HfTiO4 (columbite-type (alpha-PbO2), disordered cations, Pbcn): bulk modulus 147 GPa (ceramic, 300 K, high-pressure x-ray diffraction)."], "ground_state": {"method": "r²SCAN", "program": "dft", "energy_above_hull_meV_per_atom": 16, "magnetic_order": "none"}, "notes_on_the_results": {"notes": ["The lines at 186 and 245 cm⁻¹ move too unevenly on the two sides to have a single slope. Squeezing and stretching give Grüneisen parameters of 2.93 and 1.48 at 186 cm⁻¹; 1.07 and 0.10 at 245 cm⁻¹. Any other figure for such a line is the mean of the two sides', and counts as no value.", "A separate calculation of its harmonic spectrum, by frozen waves, found no imaginary mode at its own wavevectors."]}, "run_times": {"this_property": ["r²SCAN relaxation in a fixed cell, 11 runs (12 atoms, 320 k-points): from 8 s (1 step) to 29 s (6 steps) on 16 vCPUs (AMD EPYC), summing to 4.2 min.", "r²SCAN DFPT Γ-point phonons with their ground state, 3 runs (12 atoms, 80 k-points): 19 to 23 s each on 16 vCPUs (AMD EPYC), summing to 63 s.", "Together these used 85 vCPU-minutes."]}}